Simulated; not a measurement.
{"formula": "CaMg6Al", "space_group": "Amm2", "property": "relaxed structure and formation energy", "method": {"name": "r²SCAN", "program": "dft", "known_error": "On alloys and other crystals with few anions or none in our tests, it missed measured formation enthalpies by 0.05 eV per atom and volumes by 1.5% on average. Its competing phases and elements may have used any of our builds. Put on one zero, their energies agreed within 0.13 meV per atom in nine of ten, but about one magnetic run in fifty ended in another state."}, "notes": ["A learned potential took the relaxation's first steps, and DFT finished it. No distortion of lower symmetry was looked for, except any that an order of spins or orbitals brings, so the crystal may be unstable against one.", "The hull is built from a list of measured and predicted phases of these elements, in the same method. Most of those were relaxed by a learned potential and then loosely by DFT, which in a few left the potential's cell as it was.", "The states at the Fermi level are averaged over about 0.1 eV.", "A label such as Mg1 counts that element's sites, in the structure's order.", "The formation energy is relative to fcc Ca, hcp Mg and fcc Al."], "caution": "Some of these results are doubtful; see the notes after them.", "structure": {"cell": {"a": 4.844, "b": 7.694, "c": 10.221}, "sites": [["Ca", "2a", 0, 0, 0], ["Mg", "2a", 0, 0, 0.5649], ["Mg", "2b", 0.5, 0, 0.7578], ["Mg", "4d", 0, 0.2007, 0.2774], ["Mg", "4e", 0.5, 0.2082, 0.4844], ["Al", "2b", 0.5, 0, 0.2053]], "relaxed_in": "r²SCAN", "before_relaxation": {"source": "a calculated one from the Alexandria database", "space_group": "Amm2", "cell": {"a": 5.078, "b": 6.542, "c": 11.534}, "sites": [["Ca", "2a", 0, 0, 0], ["Mg", "2a", 0, 0, 0.4866], ["Mg", "2b", 0.5, 0, 0.6512], ["Mg", "4d", 0, 0.2458, 0.2442], ["Mg", "4e", 0.5, 0.2429, 0.4004], ["Al", "2b", 0.5, 0, 0.1623]]}}, "values": {"formation_energy_eV_per_atom": 0.004, "energy_above_hull_meV_per_atom": 96, "cohesive_energy_eV_per_atom": 1.99, "band_gap_eV": 0.0, "states_at_fermi_level_per_eV_per_atom": 0.45, "unenhanced_sommerfeld_coefficient_mJ_per_K2_per_mol_of_atoms": 1.05, "density_g_per_cm3": 1.86, "volume_Å3_per_atom": 23.81, "magnetic_order": "none", "dimensions_of_bonding": 3, "is_polar": true, "nearest_neighbours_Å": {"Mg–Al": 2.97, "Mg–Mg": 3.02, "Ca–Al": 3.2}, "neighbours": {"Ca": "2 Al at 3.20 Å and 10 Mg at 3.23 to 3.46 Å", "Mg1": "10 Mg at 3.02 to 3.32 Å", "Mg2": "10 Mg at 3.12 to 3.35 Å and 2 Ca at 3.46 Å", "Mg3": "2 Al at 2.97 Å, 7 Mg at 3.09 to 3.35 Å and 2 Ca at 3.23 and 3.24 Å", "Mg4": "7 Mg at 3.02 to 3.23 Å, 2 Al at 3.18 and 3.27 Å and 2 Ca at 3.31 Å", "Al": "8 Mg (4 at 2.97, 2 at 3.18 and 2 at 3.27 Å) and 2 Ca at 3.20 Å"}, "lowest_mixture_of_other_formulas": [{"formula": "Mg", "share_of_atoms": 0.625}, {"formula": "CaAl2", "space_group": "Fd-3m", "share_of_atoms": 0.188, "formation_energy_eV_per_atom": -0.363, "structure_is_from": "the Materials Project"}, {"formula": "CaMg2", "space_group": "P6_3/mmc", "share_of_atoms": 0.188, "formation_energy_eV_per_atom": -0.131, "structure_is_from": "the Materials Project"}], "energy_above_that_mixture_meV_per_atom": 96}, "notes_on_the_results": {"notes": ["The crystal's relaxation moved far from the starting structure.", "Another structure of this formula, one from the Materials Project in space group Amm2 too but with its atoms arranged differently, lies 10 meV per atom above the crystal.", "No moments survive from a start with parallel spins."]}, "run_times": {"relaxation_and_ground_state": ["The learned potential PET-MAD, first guess at the structure, which DFT may not use (8 atoms): 11 s on 4 vCPUs (AMD EPYC).", "r²SCAN single point, 4 runs (8 atoms): from 10 s (192 k-points, light settings) to 25 s (480 k-points) on 4 vCPUs (Intel Xeon), summing to 73 s.", "r²SCAN relaxation, 3 runs (8 atoms): from 10 s (192 k-points, 14 steps) to 23 s (480 k-points, 5 steps) on 16 vCPUs, summing to 43 s.", "r²SCAN single point with band energies (8 atoms, 240 k-points, bands at 222 k-points): 16 s on 16 vCPUs (Intel Xeon).", "Together these used 21 vCPU-minutes."]}}